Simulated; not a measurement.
{"formula": "Ba4HfTi3O12", "space_group": "I4mm", "property": "vacancy", "of": {"defect": "O vacancy", "site": ["O", "4b", 0, 0.5, 0.0154], "charge": 0}, "method": {"name": "r²SCAN supercell, relaxed in a fixed cell", "program": "dft", "known_error": "In 25 pure metals the vacancy's energy was 0.3 eV from the measured one on average and up to 1.1 eV off, and O's in twelve oxides 0.8 eV and up to 1.9; no alloy or metallic compound was checked, and of magnetic compounds only two oxides, whose O vacancies were 0.3 and 0.9 eV too high."}, "notes": ["It is in a supercell of 80 atoms that repeats every 11.4 Å.", "In the compound the chemical potential of O is at most its element's, and wherever it is lower, the vacancy costs less by as much.", "This functional tends to spread electrons that may really be localised, with a distortion and a deep level, and no starting structure was made to localise one.", "Only the neutral defect was calculated, though in a crystal with a gap a charged one may cost less.", "An element's sites are numbered in the order in which the structure lists them.", "The values leave out spin–orbit coupling.", "The remaining notes are on the crystal's structure and ground state.", "The gap in r²SCAN is typically 20 to 30% too narrow, by our tests."], "caution": "Some of these results are doubtful; see the notes after them.", "structure": {"cell": {"a": 8.061, "c": 8.185}, "sites": [["Ba", "8c", 0.2493, 0.2493, 0], ["Hf", "2a", 0, 0, 0.2527], ["Ti", "2a", 0, 0, 0.7507], ["Ti", "4b", 0, 0.5, 0.2377], ["O", "2a", 0, 0, 0.0001], ["O", "2a", 0, 0, 0.5129], ["O", "4b", 0, 0.5, 0.0154], ["O", "8d", 0.2496, 0, 0.7557], ["O", "8d", 0.2574, 0, 0.2584]], "relaxed_in": "r²SCAN", "starting_structure": "an ordered model of a disordered alloy, made by putting other elements into a structure from the Materials Project or the Crystallography Open Database and relaxing it with the learned potential PET-OMat"}, "values": {"formation_energy_with_its_atom_put_in_its_element_eV": 5.19, "the_same_with_no_atom_moved_eV": 6.48, "element_as": "O₂ molecules", "change_of_net_moment_muB": 0.0}, "ground_state": {"method": "r²SCAN", "program": "dft", "energy_above_hull_meV_per_atom": 8, "magnetic_order": "none"}, "notes_on_the_results": {"notes": ["Another defect let the crystal relax to a form that is 4 meV per atom lower, so the crystal is unstable at 0 K, and these numbers are for the undistorted form.", "Of the sites that DFT relaxed, the cheapest is O3.", "Relaxing moves the nearest atom, Ti, by 0.42 Å outwards. The only distance that shortens by 0.4 Å or more, to under 3.6 Å, is O–Ti, from 2.27 to 1.80 Å.", "The crystal's gap in r²SCAN is 2.50 eV, and the vacancy leaves 2.0 electrons in the conduction band or near it. Electrons or holes crowd the band of so small a cell, and an estimate of that, 0.39 eV, has been taken off the energy. Even so, the vacancy's energy can lie 0.5 eV from a lone one's.", "A learned potential (PET-OMat) gave DFT its first guesses. It finds the crystal itself ready to distort, which may be its own error, so it didn't look for other minima, and one may be lower. From the undistorted crystal, DFT reached the same energy. Also relaxed: O4, at the same energy (its largest move is Ti's 0.28 Å and its highest filled level lies about 2.7 eV above the valence band); O5, 0.75 eV higher (its largest move is Hf's 0.11 Å and its highest filled level lies about 2.7 eV above the valence band); O2, 0.89 eV higher (its largest move is Ti's 0.26 Å and its highest filled level lies about 2.7 eV above the valence band); O1, 0.99 eV higher."]}, "run_times": {"this_property": ["The learned potential PET-OMat, relaxations of a supercell with a vacancy (79 atoms, 5 defect positions): 49 s on 16 vCPUs (AMD EPYC).", "r²SCAN relaxation in a fixed cell, 9 runs (2×2×2 k-mesh): from 27 s (79 atoms, 6 steps) to 2.1 min (79 atoms, spin-polarised, 6 steps) on 16 vCPUs (AMD EPYC), summing to 9.4 min.", "r²SCAN single point, 19 runs (79 atoms): from 34 s (16 k-points) to 93 s (2×2×2 k-mesh, spin-polarised) on 16 vCPUs (AMD EPYC), summing to 19 min.", "r²SCAN single point, 4 runs: from 13 s (20 atoms, 32 k-points) to 56 s (79 atoms, 2×2×2 k-mesh) on 4 vCPUs (AMD EPYC), summing to 2.2 min.", "Together these used 7.8 vCPU-hours.", "Its runs, timed or not, include those on the perfect crystal, but not any shared ones behind its element's energy."]}}